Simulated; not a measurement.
{"series": "Core levels after adsorption of InMe3 on hydroxylated crystalline oxides", "what_changes": "the oxide", "about": "These values are gathered from the members' own records, and the series may have further members that aren't given here. A pair of members is compared in the methods that have both. The methods disagree on it if two put it in opposite orders, each by more than any stated margin, and it's otherwise too close to tell if one is within that margin. Signs are counted likewise. A percentage is null where the mean size is within the margin. Agreement between methods doesn't show that they're right.", "quantities": [{"quantity": "In 3d5/2 binding energy from the clean face's vacuum level, in eV", "methods_and_checks": ["Plane-wave PAW DFT in VASP 6.6.1, as the difference of total energies with and without a core hole, corrected on a surface for the hole's periodic images. Each functional takes the same structure, which r²SCAN+rVV10 in our DFT code relaxed, mostly from a learned potential's proposal. Each element's binding energies are tied to one measured line, so the functionals' agreement on their size shows little, and it's their changes between members that test them. The runs have a frozen core, and on our test molecules r²SCAN's 2p shifts of Al, Si, P and S were on average 6 to 7% larger than all-electron PySCF's, by up to 0.6 eV, and some metals' were off by as large a share or more. A small shift whose initial- and final-state parts nearly cancel can be off by a larger one. A member with unlike atoms of an element gives the sort that its note names. Unless the quantity names an element, that atom can be of another element from one member to the next, as the one that binds comes first. Outside metals each face has its own zero, its vacuum level, so a change of binding energy between faces includes that of their potentials, and spectra wouldn't show it as it stands. Members can differ in their site and coverage, and their own records have the known errors."], "members": [{"member": "hydroxylated MgO(111), with 13.1 bridging OH per nm²", "note": "3d5/2 of In in InMe3, bonded to 3 C, and to O of the surface; its sort is unchecked against measurements", "r²SCAN": 447.26, "HSE06": 447.23, "PBEsol": 447.23}, {"member": "hydroxylated α-Al₂O₃(0001), with 15.3 bridging OH per nm²", "note": "3d5/2 of In in InMe3, bonded to 3 C, and to O of the surface; its sort is unchecked against measurements", "r²SCAN": 448.46, "HSE06": 448.45, "PBEsol": 448.44}, {"member": "α-cristobalite SiO₂(101) with 4.9 single silanols per nm²", "note": "3d5/2 of In in InMe3, bonded to 3 C, and to O of the surface; its sort is unchecked against measurements", "r²SCAN": 449.49, "HSE06": 449.48, "PBEsol": 449.46}, {"member": "hydroxylated anatase TiO₂(001), with 4.7 terminal OH per nm²", "note": "3d5/2 of In in InMe3, bonded to 3 C, and to O of the surface; its sort is unchecked against measurements", "r²SCAN": 449.1, "HSE06": 449.11, "PBEsol": 449.09}, {"member": "hydroxylated monoclinic ZrO₂(-111), with 4.5 bridging OH per nm²", "note": "3d5/2 of In in InMe3, bonded to 3 C, and to O of the surface; its sort is unchecked against measurements", "r²SCAN": 448.49, "HSE06": 448.49, "PBEsol": 448.46}, {"member": "hydroxylated monoclinic HfO₂(-111), with 2.3 terminal OH and 2.3 bridging OH per nm²", "note": "3d5/2 of In in InMe3, bonded to 3 C, and to O of the surface; its sort is unchecked against measurements", "r²SCAN": 449.43, "HSE06": 449.44, "PBEsol": 449.33}], "agreement": {"margin": 0.1, "all methods": {"on_each_member's_sign": {"agree": 6, "disagree": 0}, "on_each_pair's_order": {"agree": 13, "disagree": 0, "too_close_to_tell": 2}}, "HSE06 against r²SCAN": {"on_each_member's_sign": {"agree": 6, "disagree": 0}, "on_each_pair's_order": {"agree": 13, "disagree": 0, "too_close_to_tell": 2}, "mean_difference": -0.005, "mean_absolute_difference_as_percent_of_the_mean_size": 0.0, "mean_absolute_difference_in_changes_between_members_as_percent_of_their_mean_size": 1.8}, "PBEsol against r²SCAN": {"on_each_member's_sign": {"agree": 6, "disagree": 0}, "on_each_pair's_order": {"agree": 13, "disagree": 0, "too_close_to_tell": 2}, "mean_difference": -0.0367, "mean_absolute_difference_as_percent_of_the_mean_size": 0.0, "mean_absolute_difference_in_changes_between_members_as_percent_of_their_mean_size": 3.3}}}, {"quantity": "shift from free InMe3's In bonded to 3 C, in eV", "methods_and_checks": ["Plane-wave PAW DFT in VASP 6.6.1, as the difference of total energies with and without a core hole, corrected on a surface for the hole's periodic images. Each functional takes the same structure, which r²SCAN+rVV10 in our DFT code relaxed, mostly from a learned potential's proposal. Each element's binding energies are tied to one measured line, so the functionals' agreement on their size shows little, and it's their changes between members that test them. The runs have a frozen core, and on our test molecules r²SCAN's 2p shifts of Al, Si, P and S were on average 6 to 7% larger than all-electron PySCF's, by up to 0.6 eV, and some metals' were off by as large a share or more. A small shift whose initial- and final-state parts nearly cancel can be off by a larger one. A member with unlike atoms of an element gives the sort that its note names. Unless the quantity names an element, that atom can be of another element from one member to the next, as the one that binds comes first. Outside metals each face has its own zero, its vacuum level, so a change of binding energy between faces includes that of their potentials, and spectra wouldn't show it as it stands. Members can differ in their site and coverage, and their own records have the known errors."], "members": [{"member": "hydroxylated MgO(111), with 13.1 bridging OH per nm²", "note": "3d5/2 of In in InMe3, bonded to 3 C, and to O of the surface; counted from free InMe3's In bonded to 3 C; its sort is unchecked against measurements", "r²SCAN": -3.24, "HSE06": -3.26, "PBEsol": -3.27}, {"member": "hydroxylated α-Al₂O₃(0001), with 15.3 bridging OH per nm²", "note": "3d5/2 of In in InMe3, bonded to 3 C, and to O of the surface; counted from free InMe3's In bonded to 3 C; its sort is unchecked against measurements", "r²SCAN": -2.03, "HSE06": -2.04, "PBEsol": -2.06}, {"member": "α-cristobalite SiO₂(101) with 4.9 single silanols per nm²", "note": "3d5/2 of In in InMe3, bonded to 3 C, and to O of the surface; counted from free InMe3's In bonded to 3 C; its sort is unchecked against measurements", "r²SCAN": -1.01, "HSE06": -1.01, "PBEsol": -1.04}, {"member": "hydroxylated anatase TiO₂(001), with 4.7 terminal OH per nm²", "note": "3d5/2 of In in InMe3, bonded to 3 C, and to O of the surface; counted from free InMe3's In bonded to 3 C; its sort is unchecked against measurements", "r²SCAN": -1.4, "HSE06": -1.39, "PBEsol": -1.42}, {"member": "hydroxylated monoclinic ZrO₂(-111), with 4.5 bridging OH per nm²", "note": "3d5/2 of In in InMe3, bonded to 3 C, and to O of the surface; counted from free InMe3's In bonded to 3 C; its sort is unchecked against measurements", "r²SCAN": -2.0, "HSE06": -2.0, "PBEsol": -2.04}, {"member": "hydroxylated monoclinic HfO₂(-111), with 2.3 terminal OH and 2.3 bridging OH per nm²", "note": "3d5/2 of In in InMe3, bonded to 3 C, and to O of the surface; counted from free InMe3's In bonded to 3 C; its sort is unchecked against measurements", "r²SCAN": -1.06, "HSE06": -1.06, "PBEsol": -1.17}], "agreement": {"margin": 0.1, "all methods": {"on_each_member's_sign": {"agree": 6, "disagree": 0}, "on_each_pair's_order": {"agree": 13, "disagree": 0, "too_close_to_tell": 2}}, "HSE06 against r²SCAN": {"on_each_member's_sign": {"agree": 6, "disagree": 0}, "on_each_pair's_order": {"agree": 13, "disagree": 0, "too_close_to_tell": 2}, "mean_difference": -0.00333, "mean_absolute_difference_as_percent_of_the_mean_size": 0.4, "mean_absolute_difference_in_changes_between_members_as_percent_of_their_mean_size": 1.2}, "PBEsol against r²SCAN": {"on_each_member's_sign": {"agree": 6, "disagree": 0}, "on_each_pair's_order": {"agree": 13, "disagree": 0, "too_close_to_tell": 2}, "mean_difference": -0.0433, "mean_absolute_difference_as_percent_of_the_mean_size": 2.4, "mean_absolute_difference_in_changes_between_members_as_percent_of_their_mean_size": 3.3}}}, {"quantity": "C 1s binding energy from the clean face's vacuum level, in eV", "methods_and_checks": ["Plane-wave PAW DFT in VASP 6.6.1, as the difference of total energies with and without a core hole, corrected on a surface for the hole's periodic images. Each functional takes the same structure, which r²SCAN+rVV10 in our DFT code relaxed, mostly from a learned potential's proposal. Each element's binding energies are tied to one measured line, so the functionals' agreement on their size shows little, and it's their changes between members that test them. The runs have a frozen core, and on our test molecules r²SCAN's 2p shifts of Al, Si, P and S were on average 6 to 7% larger than all-electron PySCF's, by up to 0.6 eV, and some metals' were off by as large a share or more. A small shift whose initial- and final-state parts nearly cancel can be off by a larger one. A member with unlike atoms of an element gives the sort that its note names. Unless the quantity names an element, that atom can be of another element from one member to the next, as the one that binds comes first. Outside metals each face has its own zero, its vacuum level, so a change of binding energy between faces includes that of their potentials, and spectra wouldn't show it as it stands. Members can differ in their site and coverage, and their own records have the known errors."], "members": [{"member": "hydroxylated MgO(111), with 13.1 bridging OH per nm²", "note": "1s of C in InMe3, bonded to 3 H and In; its sort is unchecked against measurements", "r²SCAN": 286.9, "HSE06": 286.91, "PBEsol": 287.0}, {"member": "hydroxylated α-Al₂O₃(0001), with 15.3 bridging OH per nm²", "note": "1s of C in InMe3, bonded to 3 H and In; its sort is unchecked against measurements", "r²SCAN": 287.93, "HSE06": 287.95, "PBEsol": 288.04}, {"member": "α-cristobalite SiO₂(101) with 4.9 single silanols per nm²", "note": "1s of C in InMe3, bonded to 3 H and In; its sort is unchecked against measurements", "r²SCAN": 288.6, "HSE06": 288.62, "PBEsol": 288.68}, {"member": "hydroxylated anatase TiO₂(001), with 4.7 terminal OH per nm²", "note": "1s of C in InMe3, bonded to 3 H and In; its sort is unchecked against measurements", "r²SCAN": 288.5, "HSE06": 288.55, "PBEsol": 288.62}, {"member": "hydroxylated monoclinic ZrO₂(-111), with 4.5 bridging OH per nm²", "note": "1s of C in InMe3, bonded to 3 H and In, and to Zr of the surface; its sort is unchecked against measurements", "r²SCAN": 288.09, "HSE06": 288.15, "PBEsol": 288.18}, {"member": "hydroxylated monoclinic HfO₂(-111), with 2.3 terminal OH and 2.3 bridging OH per nm²", "note": "1s of C in InMe3, bonded to 3 H and In, and to Hf of the surface; its sort is unchecked against measurements", "r²SCAN": 288.44, "HSE06": 288.51, "PBEsol": 288.53}], "agreement": {"margin": 0.1, "all methods": {"on_each_member's_sign": {"agree": 6, "disagree": 0}, "on_each_pair's_order": {"agree": 13, "disagree": 0, "too_close_to_tell": 2}}, "HSE06 against r²SCAN": {"on_each_member's_sign": {"agree": 6, "disagree": 0}, "on_each_pair's_order": {"agree": 13, "disagree": 0, "too_close_to_tell": 2}, "mean_difference": 0.0383, "mean_absolute_difference_as_percent_of_the_mean_size": 0.0, "mean_absolute_difference_in_changes_between_members_as_percent_of_their_mean_size": 4.3}, "PBEsol against r²SCAN": {"on_each_member's_sign": {"agree": 6, "disagree": 0}, "on_each_pair's_order": {"agree": 13, "disagree": 0, "too_close_to_tell": 2}, "mean_difference": 0.0983, "mean_absolute_difference_as_percent_of_the_mean_size": 0.0, "mean_absolute_difference_in_changes_between_members_as_percent_of_their_mean_size": 2.6}}}, {"quantity": "shift from free InMe3's C bonded to 3 H and In, in eV", "methods_and_checks": ["Plane-wave PAW DFT in VASP 6.6.1, as the difference of total energies with and without a core hole, corrected on a surface for the hole's periodic images. Each functional takes the same structure, which r²SCAN+rVV10 in our DFT code relaxed, mostly from a learned potential's proposal. Each element's binding energies are tied to one measured line, so the functionals' agreement on their size shows little, and it's their changes between members that test them. The runs have a frozen core, and on our test molecules r²SCAN's 2p shifts of Al, Si, P and S were on average 6 to 7% larger than all-electron PySCF's, by up to 0.6 eV, and some metals' were off by as large a share or more. A small shift whose initial- and final-state parts nearly cancel can be off by a larger one. A member with unlike atoms of an element gives the sort that its note names. Unless the quantity names an element, that atom can be of another element from one member to the next, as the one that binds comes first. Outside metals each face has its own zero, its vacuum level, so a change of binding energy between faces includes that of their potentials, and spectra wouldn't show it as it stands. Members can differ in their site and coverage, and their own records have the known errors."], "members": [{"member": "hydroxylated MgO(111), with 13.1 bridging OH per nm²", "note": "1s of C in InMe3, bonded to 3 H and In; counted from free InMe3's C bonded to 3 H and In; its sort is unchecked against measurements", "r²SCAN": -2.45, "HSE06": -2.48, "PBEsol": -2.47}, {"member": "hydroxylated α-Al₂O₃(0001), with 15.3 bridging OH per nm²", "note": "1s of C in InMe3, bonded to 3 H and In; counted from free InMe3's C bonded to 3 H and In; its sort is unchecked against measurements", "r²SCAN": -1.42, "HSE06": -1.44, "PBEsol": -1.44}, {"member": "α-cristobalite SiO₂(101) with 4.9 single silanols per nm²", "note": "1s of C in InMe3, bonded to 3 H and In; counted from free InMe3's C bonded to 3 H and In; its sort is unchecked against measurements", "r²SCAN": -0.75, "HSE06": -0.76, "PBEsol": -0.8}, {"member": "hydroxylated anatase TiO₂(001), with 4.7 terminal OH per nm²", "note": "1s of C in InMe3, bonded to 3 H and In; counted from free InMe3's C bonded to 3 H and In; its sort is unchecked against measurements", "r²SCAN": -0.85, "HSE06": -0.84, "PBEsol": -0.85}, {"member": "hydroxylated monoclinic ZrO₂(-111), with 4.5 bridging OH per nm²", "note": "1s of C in InMe3, bonded to 3 H and In, and to Zr of the surface; counted from free InMe3's C bonded to 3 H and In; its sort is unchecked against measurements", "r²SCAN": -1.26, "HSE06": -1.24, "PBEsol": -1.28}, {"member": "hydroxylated monoclinic HfO₂(-111), with 2.3 terminal OH and 2.3 bridging OH per nm²", "note": "1s of C in InMe3, bonded to 3 H and In, and to Hf of the surface; counted from free InMe3's C bonded to 3 H and In; its sort is unchecked against measurements", "r²SCAN": -0.9, "HSE06": -0.87, "PBEsol": -0.94}], "agreement": {"margin": 0.1, "all methods": {"on_each_member's_sign": {"agree": 6, "disagree": 0}, "on_each_pair's_order": {"agree": 13, "disagree": 0, "too_close_to_tell": 2}}, "HSE06 against r²SCAN": {"on_each_member's_sign": {"agree": 6, "disagree": 0}, "on_each_pair's_order": {"agree": 13, "disagree": 0, "too_close_to_tell": 2}, "mean_difference": 0.0, "mean_absolute_difference_as_percent_of_the_mean_size": 1.6, "mean_absolute_difference_in_changes_between_members_as_percent_of_their_mean_size": 4.2}, "PBEsol against r²SCAN": {"on_each_member's_sign": {"agree": 6, "disagree": 0}, "on_each_pair's_order": {"agree": 13, "disagree": 0, "too_close_to_tell": 2}, "mean_difference": -0.025, "mean_absolute_difference_as_percent_of_the_mean_size": 2.0, "mean_absolute_difference_in_changes_between_members_as_percent_of_their_mean_size": 2.9}}}, {"quantity": "shift from the substrate's own line, of a surface atom that the species has changed, in eV", "methods_and_checks": ["Plane-wave PAW DFT in VASP 6.6.1, as the difference of total energies with and without a core hole, corrected on a surface for the hole's periodic images. Each functional takes the same structure, which r²SCAN+rVV10 in our DFT code relaxed, mostly from a learned potential's proposal. Each element's binding energies are tied to one measured line, so the functionals' agreement on their size shows little, and it's their changes between members that test them. The runs have a frozen core, and on our test molecules r²SCAN's 2p shifts of Al, Si, P and S were on average 6 to 7% larger than all-electron PySCF's, by up to 0.6 eV, and some metals' were off by as large a share or more. A small shift whose initial- and final-state parts nearly cancel can be off by a larger one. A member with unlike atoms of an element gives the sort that its note names. Unless the quantity names an element, that atom can be of another element from one member to the next, as the one that binds comes first. Outside metals each face has its own zero, its vacuum level, so a change of binding energy between faces includes that of their potentials, and spectra wouldn't show it as it stands. Members can differ in their site and coverage, and their own records have the known errors."], "members": [{"member": "hydroxylated MgO(111), with 13.1 bridging OH per nm²", "note": "1s of surface O bonded to H and 3 Mg, and to In of the species; its sort is unchecked against measurements", "r²SCAN": 2.11, "HSE06": 2.15, "PBEsol": 1.94}, {"member": "hydroxylated α-Al₂O₃(0001), with 15.3 bridging OH per nm²", "note": "1s of surface O bonded to H and 2 Al, and to In of the species; its sort is unchecked against measurements", "r²SCAN": 1.65, "HSE06": 1.67, "PBEsol": 1.52}, {"member": "α-cristobalite SiO₂(101) with 4.9 single silanols per nm²", "note": "1s of surface O bonded to H and Si, and to In of the species; its sort is unchecked against measurements", "r²SCAN": 0.8, "HSE06": 0.8, "PBEsol": 0.73}, {"member": "hydroxylated anatase TiO₂(001), with 4.7 terminal OH per nm²", "note": "1s of surface O bonded to H and Ti, and to In of the species; its sort is unchecked against measurements", "r²SCAN": 0.79, "HSE06": 0.71, "PBEsol": 0.74}, {"member": "hydroxylated monoclinic ZrO₂(-111), with 4.5 bridging OH per nm²", "note": "3d5/2 of surface Zr bonded to 6 O and H, and to C of the species; its sort is unchecked against measurements", "r²SCAN": 0.31, "HSE06": 0.34, "PBEsol": 0.28}, {"member": "hydroxylated monoclinic HfO₂(-111), with 2.3 terminal OH and 2.3 bridging OH per nm²", "note": "4f7/2 of surface Hf bonded to 6 O, and to C of the species; its sort is unchecked against measurements", "r²SCAN": -0.04, "HSE06": -0.04, "PBEsol": -0.04}], "agreement": {"margin": 0.1, "all methods": {"on_each_member's_sign": {"agree": 5, "disagree": 0, "too_close_to_tell": 1}, "on_each_pair's_order": {"agree": 14, "disagree": 0, "too_close_to_tell": 1}}, "HSE06 against r²SCAN": {"on_each_member's_sign": {"agree": 5, "disagree": 0, "too_close_to_tell": 1}, "on_each_pair's_order": {"agree": 14, "disagree": 0, "too_close_to_tell": 1}, "mean_difference": 0.00167, "mean_absolute_difference_as_percent_of_the_mean_size": 3.0, "mean_absolute_difference_in_changes_between_members_as_percent_of_their_mean_size": 4.8}, "PBEsol against r²SCAN": {"on_each_member's_sign": {"agree": 5, "disagree": 0, "too_close_to_tell": 1}, "on_each_pair's_order": {"agree": 14, "disagree": 0, "too_close_to_tell": 1}, "mean_difference": -0.075, "mean_absolute_difference_as_percent_of_the_mean_size": 7.9, "mean_absolute_difference_in_changes_between_members_as_percent_of_their_mean_size": 7.9}}}]}